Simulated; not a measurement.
{"formula": "Nb3Rh", "space_group": "Pm-3n", "property": "surface energy and work function", "of": {"face": "(1 1 1)", "termination": "half a plane of Rh, with 3 Nb at 0.74 Å beneath it as cut"}, "method": {"name": "r²SCAN on a slab", "program": "dft", "known_error": "In our r²SCAN tests, work functions were 0.2 eV too low on average and up to 0.7 (37 faces of 16 crystals), and five elements' mean surface energies within 21% of measurement; compounds' are untested."}, "notes": ["The surface stress is rough: in our test on one face of a metal, it went from 0.8 to 1.9 N/m with the mesh and the thickness.", "The cut leaves half of one plane on each side, and a face that ends in a whole plane can have very different values.", "The cut breaks 32.7 Nb–Nb (2.57 to 3.15 Å) and 26.1 Nb–Rh (2.88 Å) bonds per nm², for the two new faces together.", "The slab is bare and stoichiometric. A learned potential (PET-OMat) chose its cut and starting positions, from which r²SCAN relaxed it. A reconstruction may have been missed, and no other thickness was tried."], "structure": {"cell": {"a": 5.149}, "sites": [["Nb", "6c", 0.25, 0, 0.5], ["Rh", "2a", 0, 0, 0]], "relaxed_in": "r²SCAN", "starting_structure": "a measured one from the Crystallography Open Database", "slab": {"atoms": 64, "thickness_A": 11.9, "surface_cell": {"a": 7.28, "b": 12.61, "gamma": 90.0}}}, "values": {"surface_energy_J_per_m2": 2.65, "work_function_eV": 3.77, "tensile_surface_stress_averaged_over_directions_N_per_m": 2.7, "outer_atoms_move_out_from_slab_middle_A": {"Rh": -0.42}}, "ground_state": {"method": "r²SCAN", "program": "dft", "energy_above_hull_meV_per_atom": 0, "magnetic_order": "none"}, "notes_on_the_results": {"notes": ["Another cut of this face gives 2.66 J/m², as the mean of its two sides."]}, "run_times": {"this_property": ["The learned potential PET-OMat, first guess at the structure, which DFT may not use (8 atoms): 10 s on 4 vCPUs (AMD EPYC).", "The learned potential PET-OMat, screening and relaxations of candidate slabs, 3 runs (at most 112 atoms): from 40 s (1 face) to 1.7 min (8 faces) on 16 vCPUs, summing to 3.2 min.", "r²SCAN relaxation in a fixed cell, 7 runs (cell with vacuum): from 2.6 min (32 atoms, 25 k-points, 7 steps) to 20 min (64 atoms, 15 k-points, 8 steps) on 16 vCPUs (AMD EPYC), summing to 59 min.", "r²SCAN single point, 11 runs: from 16 s (16 atoms, 832 k-points) to 6.4 min (48 atoms, 66 k-points, cell with vacuum) on 16 vCPUs, summing to 22 min.", "r²SCAN single point, 3 runs (8 atoms): from 16 s (1,573 k-points) to 67 s (1,584 k-points) on 4 vCPUs (AMD EPYC), summing to 2.3 min.", "Together these used 23 vCPU-hours.", "These runs were for 7 cuts of its faces together."]}}